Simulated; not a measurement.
{"formula": "Pd(SeO3)2", "space_group": "P2_1/c", "property": "surface energy and band edges", "of": {"face": "(0 0 1)", "termination": "half a plane of O, with half a plane of O at 0.11 Å and Se at 0.48 Å beneath it as cut"}, "method": {"name": "r²SCAN on a slab, with HSE06 for the band edges that are marked so", "program": "dft", "known_error": "In our tests on ten faces, ionisation energies were on average 0.4 eV off in HSE06 and 0.8 in r²SCAN, and up to 1.1 and 1.7 too low (MgO), and seven faces' affinities 0.3 and 0.4 eV off on average, and up to 0.9 and 1.2; the surface energy is untested."}, "notes": ["The band edges are the crystal's own, and leave out the face's states in the gap.", "The cut isn't flat, but goes round some atoms.", "The cut breaks 2.8 Pd–O (1.99 Å) and 2.8 Se–O (1.72 Å) bonds per nm², for the two new faces together.", "The slab is bare and stoichiometric. A learned potential (PET-OMat) chose its cut and starting positions, from which r²SCAN relaxed it, with its middle held. A reconstruction may have been missed.", "The remaining notes are on the crystal's structure and ground state.", "In our tests on compounds of Rh, Ir, Pd, Pt or Au with oxygen or a halogen, the gap in r²SCAN was typically 30 to 50% narrower than HSE06's, which may itself be too wide."], "caution": "Some of these results are doubtful; see the notes after them.", "values": {"surface_energy_J_per_m2": 0.8, "ionisation_energy_eV": 7.44, "electron_affinity_eV": 5.79, "ionisation_energy_hse06_eV": 8.38, "electron_affinity_hse06_eV": 5.55, "gap_at_face_eV": 0.38, "filled_surface_states_above_valence_top_eV": 0.51, "empty_surface_states_below_conduction_bottom_eV": 0.76, "tensile_surface_stress_averaged_over_directions_N_per_m": 0.6, "outer_atoms_move_out_from_slab_middle_A": {"O": -0.22}}, "structure": {"cell": {"a": 5.167, "b": 6.817, "c": 8.926, "beta": 124.27}, "sites": [["Pd", "2a", 0, 0, 0], ["Se", "4e", 0.3226, 0.1797, 0.8078], ["O", "4e", 0.1991, 0.0801, 0.2573], ["O", "4e", 0.2847, 0.7319, 0.5816], ["O", "4e", 0.3181, 0.166, 1.0007]], "relaxed_in": "r²SCAN", "starting_structure": "a guess, made by putting other elements into another crystal's structure, and relaxing or resizing it with learned potentials", "slab": {"atoms": 108, "thickness_A": 22.1, "surface_cell": {"a": 6.82, "b": 10.33, "gamma": 90.0}}}, "ground_state": {"method": "r²SCAN", "program": "dft", "energy_above_hull_meV_per_atom": 0, "magnetic_order": "none"}, "notes_on_the_results": {"notes": ["Relaxing forms new Se–O bonds of 1.72 Å in place of severed ones.", "It moves O atoms by up to 1.2 Å, so the values are of a face that has rearranged, and may no longer end as it was cut.", "The face's states suggest that broken Se–O bonds are left dangling, and a face that rebonds can have a far lower energy and other band edges.", "Another cut of this face gives 0.68 J/m²."]}, "run_times": {"this_property": ["The learned potential PET-OMat, first guess at the structure, which DFT may not use (18 atoms): 11 s on 4 vCPUs (AMD EPYC).", "The learned potential PET-OMat, screening and relaxations of candidate slabs, 3 runs (at most 128 atoms): from 1.9 min (1 face) to 14 min (13 faces) on 16 vCPUs (AMD EPYC), summing to 18 min.", "r²SCAN relaxation in a fixed cell, 9 runs (cell with vacuum): from 43 s (36 atoms, 12 k-points, 8 steps) to 2.8 min (108 atoms, 12 k-points, 8 steps) on 16 vCPUs (AMD EPYC), summing to 13 min.", "r²SCAN single point, 4 runs: from 13 s (18 atoms, 48 k-points) to 42 s (36 atoms, 12 k-points, cell with vacuum) on 4 vCPUs (AMD EPYC), summing to 1.8 min.", "r²SCAN single point, 12 runs: from 13 s (36 atoms, 75 k-points) to 2.9 min (72 atoms, 66 k-points, cell with vacuum) on 16 vCPUs (AMD EPYC), summing to 11 min.", "r²SCAN single point with band energies, 4 runs (cell with vacuum): from 57 s (54 atoms, 12 k-points, bands at 22 k-points) to 4.5 min (72 atoms, 66 k-points, bands at 22 k-points) on 16 vCPUs, summing to 11 min.", "r²SCAN single point with band energies, 2 runs (18 atoms, 36 k-points, bands at 1 k-point): 8 s each on 4 vCPUs (AMD EPYC).", "HSE06 single point with band energies (18 atoms, 36 k-points, bands at 4 k-points): 22 s on 16 vCPUs (AMD EPYC).", "HSE06 single point, 4 runs (cell with vacuum): from 46 s (36 atoms, 6 k-points) to 3.8 min (72 atoms, 6 k-points) on 16 vCPUs (AMD EPYC), summing to 9.9 min.", "Together these used 17 vCPU-hours.", "These runs were for 4 cuts of its faces together."]}}